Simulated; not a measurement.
{"formula": "Ca3Ag2Zn2Sb4", "space_group": "P-3m1", "property": "Mössbauer parameters", "of": {"nucleus": "121Sb"}, "method": {"name": "r²SCAN+rVV10", "program": "dft", "known_error": "In our tests its isomer shifts missed 16 measured ones by 0.5 mm/s on average, and its quadrupole couplings missed 83 measured ones of various elements, three of them Sb's, by 10% in the median."}, "notes": ["The parameters are for atoms at rest. Velocities are for the γ ray of 37.13 keV. The coupling is eQVzz, for the ground level's tabulated quadrupole moment Q of −543 mb (Stone, IAEA, INDC(NDS)-0833, 2021). A site's number counts its element's sites in the structure's order.", "The isomer shift is against InSb, from the density at the nucleus by a straight line that is fitted to the measured shifts of 16 sites. In our tests that line put InSb itself at +0.47 mm/s, and not at zero. How well it ranks similar crystals hasn't been tested.", "Spin–orbit coupling is left out, which can move the gradients at and beside Sb. In our tests it moved some heavy elements' by next to nothing, and Bi's in Bi₂Se₃ by over half."], "values": {"sites": {"Sb1": {"isomer_shift_mm_per_s": 1.09, "quadrupole_coupling_mm_per_s": 3.2, "Vzz_1e21_V_per_m2": -7.29, "asymmetry": 0, "Vzz_axis": "along c (towards a neighbouring Zn)"}, "Sb2": {"isomer_shift_mm_per_s": 1.91, "quadrupole_coupling_mm_per_s": 5.03, "Vzz_1e21_V_per_m2": -11.5, "asymmetry": 0, "Vzz_axis": "along c"}}, "mean_isomer_shift_mm_per_s": 1.5}, "structure": {"cell": {"a": 4.604, "c": 15.233}, "sites": [["Ca", "1a", 0, 0, 0], ["Ca", "2c", 0, 0, 0.2659], ["Ag", "2d", "1/3", "2/3", 0.144], ["Zn", "2d", "1/3", "2/3", 0.5674], ["Sb", "2d", "1/3", "2/3", 0.3866], ["Sb", "2d", "1/3", "2/3", 0.8711]], "relaxed_in": "r²SCAN+rVV10", "starting_structure": "a calculated one, made by putting other elements into a structure from the Materials Project or the Crystallography Open Database and relaxing it with the learned potential PET-OMat"}, "ground_state": {"method": "r²SCAN+rVV10", "program": "dft", "energy_above_hull_meV_per_atom": 29, "magnetic_order": "none"}, "notes_on_the_results": {"notes": ["By Löwdin's projections, Sb1's valence shell holds 1.72 s and 4.46 p electrons, of which the p orbital along the axis of Vzz holds 1.53 electrons, and the two across it 1.47 each on average; Sb2's valence shell holds 1.59 s and 4.28 p electrons, of which the p orbital along the axis of Vzz holds 1.52 electrons, and the two across it 1.38 each on average. These counts move charge from anions to cations, so they compare only between sites with like neighbours, and to about 0.03 electron. In our tests an imbalance of under 0.2 electron followed the gradient poorly. In a few test crystals an s electron was worth about −19 mm/s of shift, and a p electron +1."]}, "run_times": {"this_property": ["r²SCAN+rVV10 single point with electric field gradients, 2 runs (11 atoms): 16 s (960 k-points) and 16 s (450 k-points) on 16 vCPUs (AMD EPYC).", "r²SCAN+rVV10 single point (11 atoms, 450 k-points): 22 s on 16 vCPUs (AMD EPYC).", "Together these used 14 vCPU-minutes."]}}